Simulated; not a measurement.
{"material": "Ni₂Ga₃ on 6H-SiC(0001)", "family": "contacts to silicon carbide", "design": {"semiconductor": "6H-SiC", "face": "(0001)", "contact": "Ni2Ga3"}, "name": "Ni₂Ga₃ on 6H-SiC(0001)", "semiconductor": "6H-SiC", "semiconductor_face": "(0001)", "contact": "Ni2Ga3", "contact_structure": "relaxed from COD 7221118", "contact_space_group": "P-3m1", "spin": "none, so any magnetic order is left out", "terminating_element": null, "segregated_element": null, "method": "Periodic cells of alternating semiconductor and contact, each with two interfaces and its own orientation of the contact, which takes the strain. The learned potential PET-MAD chose each cell's endings and arrangement. Our DFT code then relaxed all but the semiconductor's middle in r²SCAN (PAW, 480 eV). A barrier joins r²SCAN's Fermi level to the bulk's HSE06 band edges through the electrostatic potential in that middle, with spin–orbit coupling in the valence edge. It is the named face's, and the interface energy is the mean of that face's and the opposite one's. The interface energy is against the bulk semiconductor and the strained contact, whose strain energy is the learned potential's, at the chemical potentials given, which are in the middle of any range that is left free, and against the pure element for any added atoms. That with no reservoir has each cell at the potentials that favour it least, of those that the two crystals allow. A relaxation has settled once its forces are under 0.12 eV/Å and the next step promises under 0.03 eV, or once they are under 0.35 eV/Å and two steps have gained under 0.03 eV.", "check_against_measurements": {"summary": "This method failed its comparison with measurements on such contacts. Against 8 published barriers of cleanly laid or reacted contacts on bare 6H-SiC, it was 0.39 eV off (root mean square), and 0.18 eV too high on average. Seven more, on oxygen-covered 3C-SiC, were 0.71 eV too low. Over all 15, the difference between two contacts was 0.51 eV off, which is worse than the 0.41 eV of predicting none, and had the right sign in only 12 of 23 pairs that differ by 0.2 eV or more. Most compounds, and interface energies, are unchecked. The calculated gaps are 0.11 to 0.14 eV under the measured ones in Hara's thesis (Kyoto University). So these values are this method's, and aren't known to be a real contact's.", "properties": {}}, "notes": ["with one cell, the barrier is that of the arrangement found, and another search could give a different one", "on this polar face the barrier is rough, as the potential's slope in the semiconductor's middle is followed in a straight line to the face", "every interface is clean and at 0 K; the search lets the outer 3 to 4 Å of each crystal mix, which for a reactive metal can take up most or all of the contact, as that may be only 11 Å thick", "the search is short and can miss the lowest arrangement, and the barriers have no image lowering or band bending", "the k-mesh is shifted to leave out the zone's centre, so states at a band's very edge aren't sampled; a negative barrier means that the Fermi level lies in the band, and its size is rough", "VASP supplied the band edges' small steps from the k-mesh to the true extrema, and the spin–orbit shift", "the search could add or remove outer atoms, so the element that meets the contact needn't be the one that usually ends this face"], "electron_barrier_eV": 1.03, "hole_barrier_eV": 1.88, "hse06_band_gap_eV": 2.91, "interface_energy_J_per_m2": 2.1, "interface_energy_with_no_reservoir_J_per_m2": 2.89, "values_are": "means over the cells", "cells_without_a_result": 0, "barrier_standard_error_eV": 0.27, "barrier_standard_error_is": "from the 0.27 eV by which such a contact's cells usually scatter", "chemical_potentials_against_the_elements_eV": {"Si": -0.36, "C": -0.36, "Ni": -0.53, "Ga": -0.35}, "cells": [{"contact_face": "(0001)", "contact_strains_percent": [1.2, 1.2], "area_angstrom2": 57.4, "formula": "C63Ga36Ni30Si70", "electron_barrier_eV": 1.03, "hole_barrier_eV": 1.88, "interface_energy_J_per_m2": 2.1, "rough_electron_barrier_at_the_opposite_face_eV": 0.98, "k_mesh": [4, 4, 1], "largest_force_eV_per_angstrom": 0.085, "relaxation_settled": true, "thickest_mixed_layer_angstrom": 0.0, "contact_atoms": 66, "contact_atoms_over_3.6_angstrom_from_the_semiconductors": 44, "structure_from_the_learned_potential": {"lattice_angstrom": [[-1.538, 7.993, 0.0], [-6.153, -5.329, 0.0], [-2.659, -3.091, 40.275]], "species": ["Ga", "Ga", "Ga", "Ga", "Ga", "Ga", "Ga", "Ga", "Ni", "Ni", "Ni", "Ni", "Ni", "Ni", "Si", "Si", "Si", "Si", "Si", "Si", "Si", "C", "C", "C", "C", "C", "C", "C", "Si", "Si", "Si", "Si", "Si", "Si", "Si", "C", "C", "C", "C", "C", "C", "C", "Si", "Si", "Si", "Si", "Si", "Si", "Si", "C", "C", "C", "C", "C", "C", "C", "Si", "Si", "Si", "Si", "Si", "Si", "Si", "C", "C", "C", "C", "C", "C", "C", "Si", "Si", "Si", "Si", "Si", "Si", "Si", "C", "C", "C", "C", "C", "C", "C", "Si", "Si", "Si", "Si", "Si", "Si", "Si", "C", "C", "C", "C", "C", "C", "C", "Si", "Si", "Si", "Si", "Si", "Si", "Si", "C", "C", "C", "C", "C", "C", "C", "Si", "Si", "Si", "Si", "Si", "Si", "Si", "C", "C", "C", "C", "C", "C", "C", "Si", "Si", "Si", "Si", "Si", "Si", "Si", "C", "C", "C", "C", "C", "C", "C", "Si", "Si", "Si", "Si", "Si", "Si", "Si", "Ni", "Ni", "Ni", "Ni", "Ga", "Ga", "Ga", "Ga", "Ni", "Ni", "Ni", "Ni", "Ga", "Ga", "Ga", "Ga", "Ga", "Ga", "Ga", "Ga", "Ni", "Ni", "Ni", "Ni", "Ga", "Ga", "Ga", "Ga", "Ni", "Ni", "Ni", "Ni", "Ga", "Ga", "Ga", "Ga", "Ga", "Ga", "Ga", "Ga", "Ni", "Ni", "Ni", "Ni", "Ga", "Ga", "Ga", "Ga", "Ni", "Ni", "Ni", "Ni"], "cartesian_positions_angstrom": [[-0.356, 1.419, -16.152], [-4.234, 2.589, -16.148], [-1.32, 5.196, -16.054], [-3.464, -1.265, -15.951], [-5.696, 4.297, -14.925], [-5.227, 0.423, -14.872], [-0.994, -0.724, -14.782], [-2.076, 2.816, -14.644], [-6.295, -3.768, -13.669], [-4.304, 2.629, -13.665], [-3.053, 0.146, -13.613], [-1.041, 4.821, -13.583], [-4.598, -1.765, -13.546], [-6.651, 1.956, -13.395], [-5.917, 3.833, -12.38], [-4.829, 0.818, -12.372], [-3.08, 3.997, -12.361], [-6.32, -1.996, -12.233], [-1.374, 0.484, -12.218], [-2.83, -1.712, -12.203], [-1.881, 6.218, -12.082], [-4.658, 0.866, -10.46], [-3.053, 3.585, -10.454], [-6.112, 3.6, -10.445], [-1.516, 0.848, -10.37], [-6.184, -1.814, -10.375], [-3.071, -1.742, -10.331], [-1.557, 6.196, -10.262], [-3.083, 1.774, -9.861], [-6.154, 1.799, -9.797], [-4.637, -0.893, -9.777], [-4.592, 4.461, -9.756], [-6.137, -3.578, -9.757], [-1.543, 4.42, -9.713], [-1.546, -0.891, -9.655], [-3.082, 1.776, -7.935], [-6.148, 1.788, -7.896], [-4.627, -0.884, -7.888], [-4.608, 4.442, -7.874], [-6.144, -3.564, -7.875], [-1.542, 4.428, -7.846], [-1.542, -0.886, -7.806], [-4.609, 2.664, -7.253], [-1.542, 2.648, -7.246], [-4.613, -2.662, -7.242], [-3.09, 0.01, -7.238], [-6.155, 0.006, -7.24], [-7.682, 2.664, -7.22], [-3.078, 5.322, -7.209], [-4.615, -2.662, -5.35], [-6.155, 0.002, -5.349], [-3.084, 0.007, -5.346], [-4.614, 2.663, -5.356], [0.006, 0.0, -5.336], [-1.541, 2.656, -5.352], [-3.079, 5.325, -5.33], [-6.152, -3.552, -4.717], [-1.538, 4.437, -4.718], [-4.617, -0.887, -4.718], [-6.15, 1.775, -4.716], [-1.54, -0.886, -4.717], [-3.079, 1.778, -4.717], [-4.618, 4.438, -4.717], [-6.153, -3.553, -2.831], [-1.538, 4.441, -2.831], [-4.615, -0.888, -2.831], [-6.153, 1.776, -2.831], [-1.538, -0.888, -2.831], [-3.077, 1.776, -2.831], [-4.615, 4.441, -2.831], [-1.538, 0.888, -2.204], [-3.077, 3.553, -2.204], [-6.153, -1.776, -2.204], [-1.538, 6.217, -2.204], [-3.077, -1.776, -2.204], [-4.615, 0.888, -2.204], [-6.153, 3.553, -2.204], [-1.538, 0.888, -0.317], [-3.077, 3.553, -0.317], [-6.153, -1.776, -0.317], [-1.538, 6.217, -0.317], [-3.077, -1.776, -0.317], [-4.615, 0.888, -0.317], [-6.153, 3.553, -0.317], [-4.615, -2.664, 0.314], [-6.153, 0.0, 0.314], [-3.077, 0.0, 0.314], [-4.615, 2.664, 0.314], [0.0, 0.0, 0.314], [-1.538, 2.664, 0.314], [-3.077, 5.329, 0.314], [-4.615, -2.664, 2.206], [-6.153, 0.0, 2.206], [-3.077, 0.0, 2.206], [-4.615, 2.664, 2.206], [0.0, 0.0, 2.206], [-1.538, 2.664, 2.206], [-3.077, 5.329, 2.206], [-1.538, 0.888, 2.831], [-3.077, 3.553, 2.831], [-6.153, -1.776, 2.831], [-1.538, 6.217, 2.831], [-3.077, -1.776, 2.831], [-4.615, 0.888, 2.831], [-6.153, 3.553, 2.831], [-1.545, 0.89, 4.722], [-3.072, 3.558, 4.722], [-6.151, -1.782, 4.722], [-1.532, 6.222, 4.727], [-3.077, -1.775, 4.729], [-4.622, 0.892, 4.726], [-6.152, 3.545, 4.726], [-6.153, -3.565, 5.34], [-1.528, 4.448, 5.34], [-4.62, -0.885, 5.343], [-6.153, 1.777, 5.371], [-1.533, -0.885, 5.342], [-3.088, 1.783, 5.34], [-4.615, 4.436, 5.343], [-6.153, -3.571, 7.232], [-3.095, 1.787, 7.233], [-1.522, 4.452, 7.233], [-4.616, 4.434, 7.237], [-1.531, -0.884, 7.236], [-4.622, -0.882, 7.237], [-6.154, 1.778, 7.307], [-1.539, 2.666, 7.801], [-3.076, 0.0, 7.834], [-4.615, -2.661, 7.835], [-3.078, 5.33, 7.835], [-6.142, -0.004, 7.914], [-1.55, 7.988, 7.912], [-4.616, 2.679, 7.914], [-1.541, 2.665, 9.671], [-3.064, 0.003, 9.702], [-4.626, -2.651, 9.704], [-3.083, 5.316, 9.703], [-6.118, -0.008, 9.896], [-4.63, 2.703, 9.897], [-1.57, 7.966, 9.894], [-6.162, -3.486, 10.303], [-3.018, 1.75, 10.303], [-1.594, 4.401, 10.304], [-4.518, -0.927, 10.475], [-1.623, -0.953, 10.473], [-4.631, 4.548, 10.476], [-6.158, 1.779, 10.515], [-6.72, -0.365, 12.13], [-3.997, 2.362, 12.138], [-6.181, -4.635, 12.141], [-3.073, -1.771, 12.227], [-5.389, -2.332, 12.782], [-2.399, 0.519, 12.783], [-2.965, 4.498, 12.786], [-6.148, 1.782, 13.096], [-1.532, 2.672, 13.38], [-2.358, 6.691, 13.459], [-5.334, 4.037, 13.463], [-4.601, -0.05, 13.462], [-6.908, -0.464, 14.509], [-3.827, 2.243, 14.516], [-6.174, -4.434, 14.517], [-3.074, -1.775, 14.576], [-4.594, 0.002, 15.874], [-1.534, 2.668, 15.841], [-5.388, 4.012, 15.879], [-2.311, 6.648, 15.87], [-3.073, -1.774, 16.956], [-6.152, -4.432, 16.909], [-3.837, 2.226, 16.909], [-6.92, -0.446, 16.9], [-5.381, -2.216, 17.613], [-2.302, 0.447, 17.613], [-6.149, 1.78, 17.589], [-3.074, 4.442, 17.614], [-4.612, 0.011, 18.279], [-1.535, 2.665, 18.264], [-5.385, 3.994, 18.29], [-2.297, 6.669, 18.272], [-3.08, -1.779, 19.344], [-6.145, -4.438, 19.346], [-3.851, 2.22, 19.338], [-6.916, -0.44, 19.319], [-4.614, 0.0, 20.688], [-1.536, 2.666, 20.665], [-5.381, 3.99, 20.701], [-2.303, 6.663, 20.659], [-3.073, -1.775, 21.735], [-6.144, -4.432, 21.804], [-3.849, 2.22, 21.767], [-6.919, -0.446, 21.724], [-5.375, -2.229, 22.404], [-2.307, 0.458, 22.408], [-6.148, 1.774, 22.4], [-3.081, 4.442, 22.434], [-4.624, -0.017, 23.095], [-1.544, 2.672, 23.041], [-5.382, 3.984, 23.119], [-2.282, 6.685, 23.016]]}, "structure_relaxed_in_r2scan": {"lattice_angstrom": [[-1.538, 7.993, 0.0], [-6.153, -5.329, 0.0], [-2.615, -3.15, 40.346]], "species": ["Ga", "Ga", "Ga", "Ga", "Ga", "Ga", "Ga", "Ga", "Ni", "Ni", "Ni", "Ni", "Ni", "Ni", "Si", "Si", "Si", "Si", "Si", "Si", "Si", "C", "C", "C", "C", "C", "C", "C", "Si", "Si", "Si", "Si", "Si", "Si", "Si", "C", "C", "C", "C", "C", "C", "C", "Si", "Si", "Si", "Si", "Si", "Si", "Si", "C", "C", "C", "C", "C", "C", "C", "Si", "Si", "Si", "Si", "Si", "Si", "Si", "C", "C", "C", "C", "C", "C", "C", "Si", "Si", "Si", "Si", "Si", "Si", "Si", "C", "C", "C", "C", "C", "C", "C", "Si", "Si", "Si", "Si", "Si", "Si", "Si", "C", "C", "C", "C", "C", "C", "C", "Si", "Si", "Si", "Si", "Si", "Si", "Si", "C", "C", "C", "C", "C", "C", "C", "Si", "Si", "Si", "Si", "Si", "Si", "Si", "C", "C", "C", "C", "C", "C", "C", "Si", "Si", "Si", "Si", "Si", "Si", "Si", "C", "C", "C", "C", "C", "C", "C", "Si", "Si", "Si", "Si", "Si", "Si", "Si", "Ni", "Ni", "Ni", "Ni", "Ga", "Ga", "Ga", "Ga", "Ni", "Ni", "Ni", "Ni", "Ga", "Ga", "Ga", "Ga", "Ga", "Ga", "Ga", "Ga", "Ni", "Ni", "Ni", "Ni", "Ga", "Ga", "Ga", "Ga", "Ni", "Ni", "Ni", "Ni", "Ga", "Ga", "Ga", "Ga", "Ga", "Ga", "Ga", "Ga", "Ni", "Ni", "Ni", "Ni", "Ga", "Ga", "Ga", "Ga", "Ni", "Ni", "Ni", "Ni"], "cartesian_positions_angstrom": [[-0.382, 1.478, -16.151], [-4.296, 2.647, -16.141], [-1.332, 5.259, -16.035], [-3.49, -1.204, -15.964], [-5.741, 4.353, -14.884], [-5.215, 0.49, -14.888], [-1.023, -0.644, -14.801], [-2.143, 2.852, -14.635], [-6.315, -3.705, -13.646], [-4.372, 2.643, -13.642], [-2.997, 0.24, -13.618], [-1.022, 4.797, -13.547], [-4.585, -1.627, -13.534], [-6.694, 1.952, -13.418], [-5.973, 3.775, -12.357], [-4.875, 0.733, -12.399], [-3.088, 4.009, -12.38], [-6.254, -1.967, -12.2], [-1.315, 0.446, -12.2], [-2.808, -1.656, -12.201], [-1.871, 6.207, -12.073], [-4.664, 0.85, -10.481], [-3.05, 3.58, -10.466], [-6.116, 3.59, -10.437], [-1.504, 0.839, -10.36], [-6.172, -1.821, -10.351], [-3.06, -1.744, -10.327], [-1.56, 6.185, -10.256], [-3.081, 1.764, -9.886], [-6.151, 1.78, -9.801], [-4.625, -0.898, -9.774], [-4.588, 4.457, -9.765], [-6.136, -3.583, -9.744], [-1.541, 4.411, -9.714], [-1.542, -0.898, -9.648], [-3.082, 1.77, -7.942], [-6.146, 1.78, -7.895], [-4.622, -0.89, -7.881], [-4.603, 4.438, -7.876], [-6.141, -3.571, -7.864], [-1.54, 4.419, -7.844], [-1.537, -0.891, -7.8], [-4.607, 2.658, -7.259], [-1.541, 2.642, -7.248], [-4.609, -2.667, -7.241], [-3.087, 0.007, -7.242], [-6.153, -0.002, -7.243], [-7.677, 2.657, -7.219], [-3.074, 5.317, -7.213], [-4.612, -2.664, -5.347], [-6.154, -0.001, -5.348], [-3.081, 0.004, -5.347], [-4.611, 2.66, -5.357], [0.009, -0.004, -5.334], [-1.54, 2.652, -5.351], [-3.077, 5.322, -5.331], [-6.151, -3.555, -4.718], [-1.537, 4.434, -4.719], [-4.615, -0.887, -4.719], [-6.148, 1.773, -4.717], [-1.538, -0.889, -4.719], [-3.078, 1.774, -4.717], [-4.615, 4.436, -4.717], [-6.153, -3.553, -2.831], [-1.538, 4.441, -2.831], [-4.615, -0.888, -2.831], [-6.153, 1.776, -2.831], [-1.538, -0.888, -2.831], [-3.077, 1.776, -2.831], [-4.615, 4.441, -2.831], [-1.538, 0.888, -2.204], [-3.077, 3.553, -2.204], [-6.153, -1.776, -2.204], [-1.538, 6.217, -2.204], [-3.077, -1.776, -2.204], [-4.615, 0.888, -2.204], [-6.153, 3.553, -2.204], [-1.538, 0.888, -0.317], [-3.077, 3.553, -0.317], [-6.153, -1.776, -0.317], [-1.538, 6.217, -0.317], [-3.077, -1.776, -0.317], [-4.615, 0.888, -0.317], [-6.153, 3.553, -0.317], [-4.615, -2.664, 0.314], [-6.153, 0.0, 0.314], [-3.077, 0.0, 0.314], [-4.615, 2.664, 0.314], [0.0, 0.0, 0.314], [-1.538, 2.664, 0.314], [-3.077, 5.329, 0.314], [-4.615, -2.664, 2.206], [-6.153, 0.0, 2.206], [-3.077, 0.0, 2.206], [-4.615, 2.664, 2.206], [0.0, 0.0, 2.206], [-1.538, 2.664, 2.206], [-3.077, 5.329, 2.206], [-1.538, 0.888, 2.831], [-3.077, 3.553, 2.831], [-6.153, -1.776, 2.831], [-1.538, 6.217, 2.831], [-3.077, -1.776, 2.831], [-4.615, 0.888, 2.831], [-6.153, 3.553, 2.831], [-1.549, 0.888, 4.714], [-3.078, 3.556, 4.716], [-6.156, -1.782, 4.714], [-1.54, 6.219, 4.719], [-3.084, -1.778, 4.718], [-4.624, 0.888, 4.719], [-6.157, 3.545, 4.718], [-6.159, -3.563, 5.335], [-1.534, 4.443, 5.336], [-4.625, -0.888, 5.341], [-6.158, 1.773, 5.359], [-1.544, -0.887, 5.334], [-3.089, 1.781, 5.337], [-4.622, 4.436, 5.338], [-6.162, -3.57, 7.215], [-3.098, 1.785, 7.222], [-1.531, 4.444, 7.221], [-4.626, 4.436, 7.223], [-1.55, -0.89, 7.214], [-4.628, -0.889, 7.23], [-6.16, 1.771, 7.274], [-1.544, 2.659, 7.819], [-3.086, 0.002, 7.835], [-4.629, -2.668, 7.842], [-3.084, 5.324, 7.826], [-6.151, -0.01, 7.898], [-1.563, 7.98, 7.874], [-4.625, 2.679, 7.893], [-1.548, 2.657, 9.69], [-3.087, 0.014, 9.705], [-4.648, -2.667, 9.71], [-3.081, 5.314, 9.689], [-6.129, -0.01, 9.863], [-4.642, 2.71, 9.845], [-1.593, 7.958, 9.793], [-6.177, -3.532, 10.34], [-3.053, 1.766, 10.33], [-1.593, 4.402, 10.316], [-4.538, -0.932, 10.466], [-1.626, -0.945, 10.437], [-4.633, 4.548, 10.46], [-6.188, 1.796, 10.451], [-6.768, -0.402, 12.215], [-3.85, 2.33, 12.298], [-6.144, -4.49, 12.324], [-3.038, -1.765, 12.214], [-5.33, -2.298, 12.829], [-2.354, 0.509, 12.789], [-2.948, 4.517, 12.796], [-6.12, 1.804, 12.982], [-1.49, 2.694, 13.46], [-2.33, 6.737, 13.51], [-5.261, 4.033, 13.521], [-4.596, -0.044, 13.495], [-6.865, -0.413, 14.58], [-3.838, 2.252, 14.622], [-6.116, -4.429, 14.638], [-3.047, -1.751, 14.605], [-4.574, -0.004, 15.927], [-1.518, 2.681, 15.902], [-5.354, 4.036, 15.95], [-2.305, 6.655, 15.931], [-3.059, -1.77, 17.006], [-6.127, -4.427, 16.998], [-3.821, 2.219, 16.991], [-6.914, -0.437, 16.968], [-5.371, -2.208, 17.681], [-2.28, 0.45, 17.681], [-6.131, 1.785, 17.647], [-3.064, 4.443, 17.683], [-4.595, 0.012, 18.347], [-1.521, 2.672, 18.341], [-5.374, 4.009, 18.374], [-2.279, 6.668, 18.349], [-3.065, -1.768, 19.402], [-6.132, -4.436, 19.414], [-3.833, 2.227, 19.408], [-6.901, -0.435, 19.385], [-4.606, 0.0, 20.759], [-1.529, 2.655, 20.737], [-5.373, 3.983, 20.777], [-2.295, 6.652, 20.735], [-3.075, -1.77, 21.808], [-6.141, -4.452, 21.866], [-3.85, 2.209, 21.844], [-6.901, -0.447, 21.798], [-5.374, -2.24, 22.478], [-2.299, 0.456, 22.489], [-6.136, 1.777, 22.478], [-3.077, 4.444, 22.516], [-4.63, -0.032, 23.193], [-1.551, 2.663, 23.108], [-5.378, 3.982, 23.203], [-2.268, 6.682, 23.104]]}}], "notes_on_the_results": {"notes": ["the search could add or remove atoms at the chemical potentials given, as if from a reservoir, and the interface energy includes what that gained; had the two crystals been their only source, with pure elements left over, the same cells would give 2.89 J/m², or less if those elements reacted in turn"]}, "run_times": ["structure search with the learned potential PET-MAD (199 atoms): 969 s on 16 vCPUs (AMD EPYC).", "r²SCAN relaxation in our DFT code (199 atoms): 244 s on 16 vCPUs (Intel Xeon).", "r²SCAN single point in our DFT code (199 atoms): 2,056 s on 16 vCPUs (AMD EPYC)."]}